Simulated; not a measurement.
{"material": "amorphous Ho₀.₇Si₀.₃O₁.₄₁N₀.₁₆ on Ge", "family": "amorphous insulators on silicon, germanium and other cubic channels", "design": {"channel": "Ge", "host": "Ho", "guest": "Si", "share": 0.3, "nitrogen": 0.1}, "what": "band alignment of amorphous Ho₀.₇Si₀.₃O₁.₄₁N₀.₁₆ and Ge(001), as the mean of 10 stacks", "method": "A stack is periodic, with two abrupt interfaces on Ge(001), and has no native oxide, interlayer, hydrogen or fixed charge. The insulator has just enough extra anions to take the electrons of the faces' cut bonds. The insulator was melted and quenched between the faces by the learned potential PET-MAD, with every mass set to 25 u, under restraints that keep the channel whole, its back bonds free of anions, the anions apart and the film unpolarised. Then r²SCAN relaxed it for up to about eight steps at one k-point, with the channel's inner planes held, and lined up the two sides by the potentials at their atoms. The insulator's edges are medians over 6 cells of the glass alone, which PET-MAD quenched and r²SCAN relaxed. They are from PBE0 with 1/ε∞ of exact exchange, in one snapshot of PET-MAD's zero-point and 300 K vibrations. The channel's edges are HSE06's at r²SCAN's lattice, with the valence edge raised as spin–orbit coupling raises r²SCAN's. The code is our DFT code, but for the channel's lattice and spin–orbit shift and the glass's ε∞, which are VASP's. The optical permittivity is from r²SCAN in VASP.", "check_against_measurements": {"summary": "This method failed its check, against internal photoemission from one group on 12 channels and photoemission from seven groups on silicon. Between channels, a change in the insulator's conduction edge over the channel's valence edge was 0.68 eV off (root mean square), where 0.5 was allowed and predicting no change gives 0.70. A change of insulator was 0.69 eV off for electrons, against 0.64, and 0.87 for holes, against 0.92. Without silica, both were about twice as far off as predicting no change. Against internal photoemission, the conduction edges of insulators other than silica lay 0.5 eV too low on silicon, on average, and 0.5 eV too high on germanium. Barriers for holes were 0.7 eV too high on average, and Al₂O₃'s and HfO₂'s on silicon 0.9 to 2.3 eV too high. Nine of the alloy channels weren't compared, SiGe among them. The channel's gap, which the barrier for electrons subtracts, is unchecked, as are the density, the permittivity and the bonds.", "properties": {}}, "known_limit": "Where our DFT code holds a lanthanide's 4f shell in the core, it uses pslibrary's PAW files with an added f projector. That projector was set by agreement with VASP, so a repeat in VASP isn't wholly independent.", "caveats": ["The potential feels no long-range field, and it sets where the ions near the interface end up, and so the interface's dipole. Melting eight pairs again in r²SCAN moved their mean barriers by up to 0.7 eV, and the standard errors leave that out.", "A stack has a gap if r²SCAN gives it over 0.3 eV at its one k-point. The others are averaged in, and the mean is unsound if they are the majority.", "The learned potential treated Ho as Y. DFT has Ho with its 4f shell in the core, so the edges leave out any 4f levels.", "By our own rule, a cell is partly crystallised if its cations' strongest Bragg peak is over half a perfect crystal's. Glassy ones have 0.15 to 0.4 of it, and some lie between.", "The hybrid's gaps of these glasses can miss those of real films by about 2 eV either way. Silica's is 9.9 eV against a measured 8.9 (Afanas'ev and Stesmans, 2000)."], "percent_of_stacks_with_a_gap": 90.0, "channel_gap_ev": 0.618, "values": {"electron_barrier_ev": 2.569, "hole_barrier_ev": 2.404, "insulator_gap_ev": 5.591, "density_g_cm3": 6.866, "optical_permittivity": 3.485}, "standard_errors_of_sampling": {"electron_barrier_ev": 0.127, "hole_barrier_ev": 0.182, "insulator_gap_ev": 0.174, "density_g_cm3": 0.078, "optical_permittivity": 0.037}, "standard_deviation_between_stacks_ev": 0.375, "with_the_glass_edges_from": {"r2scan": {"electron_barrier_ev": 1.878, "hole_barrier_ev": 1.328}, "hse06": {"electron_barrier_ev": 2.204, "hole_barrier_ev": 1.896}, "dielectric_dependent_pbe0_at_rest": {"electron_barrier_ev": 2.68, "hole_barrier_ev": 2.519}}, "partly_crystallised_but_counted_with_the_rest": {"stacks": "0 of 10", "cells_of_the_glass": "0 of 6"}, "definitions": "The barrier for holes is the channel's valence edge less the insulator's, and that for electrons is the insulator's conduction edge less the channel's. By our own rule, the glass's valence edge passes over one filled level for every 20 anions, which in oxides usually puts it 0.2 to 0.7 eV under the highest, and with nitrogen can put it further. Its conduction edge passes over up to as many empty levels that are spread over fewer than ten atoms.", "run_times": ["r²SCAN and HSE06 on the channel's crystal in our DFT code (8 atoms): 44 s on 16 vCPUs (Intel Xeon).", "melt, quench and vibrations of the glass with PET-MAD, 6 runs (103 atoms): 984 to 1,941 s each on 4 vCPUs (AMD EPYC, Intel Xeon).", "r²SCAN relaxation of the glass in our DFT code, 6 runs (103 atoms): 131 to 362 s each on 16 vCPUs (AMD EPYC, Intel Xeon).", "levels of the glass in our DFT code, once with HSE06 and twice with dielectric-dependent PBE0, 6 runs (103 atoms): 192 to 350 s each on 16 vCPUs (AMD EPYC, Intel Xeon).", "melt and quench of the insulator on the channel with PET-MAD, 10 runs (232 atoms): 513 to 1,157 s each on 16 vCPUs (AMD EPYC, Intel Xeon).", "r²SCAN relaxation of the stack in our DFT code, 10 runs (232 atoms): 349 to 1,801 s each on 16 vCPUs (AMD EPYC, Intel Xeon)."]}